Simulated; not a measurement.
{"property": "hyperfine couplings of a paramagnetic defect, as ESR and ENDOR would see them", "host": "monoclinic ZrO₂", "formula": "ZrO2", "defect": "Hf on a site of Zr next to N on a site of O", "symbol": "Hf_Zr–N_O", "charge": 0, "spin_S": "1/2", "lies_on": "site 2 of O's 2 kinds (3 Zr at a mean 2.09 Å in the crystal)", "method": "Every coupling is calculated by DFT, and not measured, in the plane-wave PAW program VASP 6.6.1 (a patched build), with the tensors as in Szász, Hornos, Marsman and Gali (Phys. Rev. B 88, 075202). Each is under its method's name: the screened hybrid HSE06; DD-PBE0, an unscreened hybrid with a share of 1/ε∞ = 0.206 of exact exchange (with ε∞ from r²SCAN in our DFT code); the meta-GGA r²SCAN; or the GGA PBEsol. With less exact exchange a trapped carrier tends to spread further. The cell has 144 sites, on r²SCAN's lattice from our DFT code, with the Γ point alone, a cutoff of 400 eV and the PAW files Hf_sv, N, O and Zr_sv_GW. The starting structure and the spin came from an earlier search over sites, shapes and spins, in r²SCAN and HSE06 in our DFT code. HSE06 relaxed it at that spin, aiming at forces under 0.05 eV/Å. Each method was then made self-consistent at that one structure and spin, from HSE06's orbitals. The contact term includes VASP's perturbative term for the core's polarisation at N and O, which VASP finds with a GGA's potential in every method. It leaves out the frozen core's polarisation at Hf and Zr. No quadrupole coupling is given for Hf, as the field gradient there depends too much on the PAW file or on spin–orbit coupling. The calculation is scalar-relativistic, with no spin–orbit coupling, and so has no g shift and no orbital term. It has no vibrations either. Nuclear spins, moments and abundances are from EasySpin's table, after Stone (IAEA INDC(NDS)-0658 and 0650).", "lab_check": "For nuclei other than transition-metal guests' own, the method passed its check against 73 measured couplings of 45 centres: HSE06's median error in a coupling's size was 7%, with 65 within 30%. DD-PBE0's was 7%, r²SCAN's 10% and PBEsol's 19%. HSE06's median error in 16 measured quadrupole couplings' sizes was 8%, and 58 of 71 centres had the point group of their source's model. Signs weren't checked, and many of the measured values were read from abstracts or from others' tables. Another 8 measured centres have no finished calculation.", "known_error": "In tests in HSE06 on a few centres, the largest coupling of the atom with the most spin changed by up to 7% in a cell twice as large (5 centres, in SiC, AlN, Si₃N₄ and HfO₂), by up to 3% with a higher cutoff and finer grids (9 centres), and by under 1% when relaxed further (10). In the first two of those tests, weaker couplings changed by up to 11% and 6%. All of those were at the Γ point. For five more centres in smaller cells of InGaZnO₄, In₂O₃ and ZnO, three of them at a mean-value point, the higher cutoff and finer grids changed none by over 4%. In narrower gaps the spin reaches further, and the errors are larger: for Se⁺ in Si, in PBEsol, 512 sites on a mesh changed the nearest Si's coupling by about 20%, and a weaker one by over a factor of two. Each PAW file was tested on a few small radicals or free ions, against all-electron X2C in PySCF in the same functional, with the coupling's operator by our own code. Each isotope below has VASP's error in a for the worst test with s-like spin, and for the worst with pure p or d spin, whose a comes from polarisation alone, where there was such a test. Those errors are percentages of the all-electron HSE06 value, and a positive one lies on the side away from zero. With p or d spin, much of r²SCAN's and PBEsol's difference from HSE06 in a is this error in the core's treatment, so b and the atoms' spins compare the functionals more fairly. The field gradients weren't tested in that way. Quadrupole couplings of B, Zn, Ga, Ge and In may be somewhat off. Searching 61 defects again, with three times the random moves, found a lower state at 7 of their 183 stable charges (4%).", "definitions": "Couplings are for H = S·A·I, with the state's whole spin S, and include the sign of the isotope's magnetic moment. The isotropic part a is the contact term. The axial part b is half of the dipolar principal value of largest size, so an axial tensor has a + 2b along its axis and a − b across it. At g = 2, 28.0 MHz splits a line by 1 mT. Vzz is the electric field gradient's principal value of largest size, and η is |Vxx − Vyy|/|Vzz|. In the methods other than HSE06, b and Vzz are from the principal values whose axes lie nearest to HSE06's. An atom's spin is the net spin, in electrons, of all the space that is nearer to it than to any other atom, so a vacancy's is shared among its neighbours. The parts by angular momentum are those within its PAW sphere, which misses much of a diffuse orbital and can take in some of a neighbour's. Places are in Å from the defect's middle. They and the axes are in the Cartesian frame of the primitive cell below. A small v is a vacancy.", "notes": ["In the search this charge was never the lowest, at any Fermi level in the gap, so it would be seen only out of equilibrium, as after light or irradiation.", "A small a of Zr is rough, and wasn't used in finding the point group. The couplings were calculated with VASP's fine grid doubled. "], "structure_in_HSE06": {"in_words": "One Hf lies on a 7-fold site of Zr, with 6 O at 2.04 to 2.24 Å and 1 N at 2.11 Å. One N lies on a 3-fold site of O, with 1 Hf at 2.11 Å, 2 Zr at 2.12 to 2.20 Å and 2 O at 2.61 to 2.62 Å. Those two atoms are 2.11 Å apart.", "atoms_as_element_x_y_z_spin": ["Hf 0.87 -0.58 0.13 0.00", "N -0.87 0.58 -0.13 0.85", "O -0.39 -2.01 0.87 0.03", "Zr -2.15 2.11 0.58 0.01", "O 2.41 -1.69 -0.85 0.00", "O 1.51 0.92 1.55 0.00", "O 0.07 -1.24 -1.76 0.00", "Zr -1.66 -0.11 -2.07 -0.01", "O 1.95 -1.60 1.78 0.00", "O 1.91 1.00 -1.08 0.01", "O -3.26 1.03 -1.08 0.01", "O -0.47 1.40 -2.77 0.03", "O -1.37 1.43 2.50 0.01", "O -0.40 3.18 0.87 0.02", "O -2.77 -1.65 -0.83 0.01"]}, "spin_on_all_atoms_by_element": {"HSE06": {"Hf": 0.0, "N": 0.85, "O": 0.15, "Zr": 0.0}, "DD-PBE0": {"Hf": 0.0, "N": 0.84, "O": 0.16, "Zr": 0.0}, "r²SCAN": {"Hf": -0.01, "N": 0.83, "O": 0.18, "Zr": -0.01}, "PBEsol": {"Hf": 0.0, "N": 0.76, "O": 0.24, "Zr": 0.01}}, "isotopes": {"¹⁴N": {"I": "1", "γ/2π_MHz/T": 3.078, "Q_barn": 0.02044, "natural_abundance_percent": 99.632, "tests_on_radicals": {"with s-like spin": {"all_electron_a_in_HSE06_MHz": 127, "VASP's_error_percent": {"HSE06": 2, "r²SCAN": 13, "PBEsol": 5}}, "with pure p spin": {"all_electron_a_in_HSE06_MHz": 26.2, "VASP's_error_percent": {"HSE06": 6, "r²SCAN": 67, "PBEsol": 22}}, "VASP's_error_in_b_in_HSE06_percent": 3}}, "¹⁷⁷Hf": {"I": "7/2", "γ/2π_MHz/T": 1.728, "Q_barn": 3.37, "natural_abundance_percent": 18.6, "tests_on_radicals": {"with pure d spin": "none", "with s-like spin": {"all_electron_a_in_HSE06_MHz": 511, "VASP's_error_percent": {"HSE06": 10, "r²SCAN": 10, "PBEsol": 12}}, "VASP's_error_in_b_in_HSE06_percent": -7}}, "¹⁷O": {"I": "5/2", "γ/2π_MHz/T": -5.774, "Q_barn": -0.0256, "natural_abundance_percent": 0.038, "tests_on_radicals": {"with s-like spin": {"all_electron_a_in_HSE06_MHz": -275, "VASP's_error_percent": {"HSE06": 3, "r²SCAN": 15, "PBEsol": 6}}, "with pure p spin": {"all_electron_a_in_HSE06_MHz": -58.8, "VASP's_error_percent": {"HSE06": 5, "r²SCAN": 69, "PBEsol": 19}}, "VASP's_error_in_b_in_HSE06_percent": 2}}, "⁹¹Zr": {"I": "5/2", "γ/2π_MHz/T": -3.975, "Q_barn": -0.176, "natural_abundance_percent": 11.22, "tests_on_radicals": {"with pure d spin": {"all_electron_a_in_HSE06_MHz": 241, "VASP's_error_percent": {"HSE06": 16, "r²SCAN": 58}}, "with s-like spin": {"all_electron_a_in_HSE06_MHz": -255, "VASP's_error_percent": {"HSE06": -12, "r²SCAN": -9, "PBEsol": -10}}, "VASP's_error_in_b_in_HSE06_percent": 0}}}, "about_the_shells": "No symmetry was imposed on the runs. The approximate point group has those of the crystal's operations that keep the nearby atoms within 0.07 Å (0.2 Å in a flexible network, if its bonds match), and the main spins and their couplings within 15%, in HSE06 or on a mesh if one was run. Spins and tensors are averaged over it, since the supercell and its k-point often have less symmetry than the defect. Where they split like nuclei by more than that, the group found is too low. A shell is the nuclei of one element that lie about as far from the defect's middle and whose principal values match within about 5% of the largest, by symmetry or by chance. Its values are their mean, and its place, neighbours and axis are those of one of them. Only the defect's own atoms, those with the most spin and the most strongly coupled are given, and none that lies nearly as close to the defect's image in the next cell. The values are for one frozen structure, whose spin can be gathered on fewer atoms than ESR finds. A real centre that hops or tunnels between like distortions shows their average, and one on another of the host's sites may differ.", "approximate_point_group": "C1", "shells": [{"nucleus": "¹⁴N", "count": 1, "role": "the defect's own and the one with the most spin in HSE06", "place_Å": "-0.87 0.58 -0.13", "neighbours": "1 Hf at 2.11 Å and 2 Zr at 2.12 to 2.20 Å", "spin_on_each_atom": {"HSE06": 0.851, "DD-PBE0": 0.841, "r²SCAN": 0.829, "PBEsol": 0.758}, "spin_in_its_sphere_in_HSE06": {"s": 0.016, "p": 0.511}, "isotropic_a_MHz": {"HSE06": 15.9, "DD-PBE0": 15.0, "r²SCAN": 39.8, "PBEsol": 12.6}, "core's_part_of_a_in_HSE06_MHz": -36.4, "axial_b_MHz": {"HSE06": 36.0, "DD-PBE0": 35.8, "r²SCAN": 35.9, "PBEsol": 32.0}, "principal_values_in_HSE06_MHz": [88.0, -20.6, -19.7], "axis_of_b_in_HSE06": "0.56 0.71 -0.43", "quadrupole_coupling_eQVzz/h_MHz": {"HSE06": 6.58, "DD-PBE0": 6.57, "r²SCAN": 6.47, "PBEsol": 6.15}, "η_in_HSE06": 0.06}, {"nucleus": "¹⁷⁷Hf", "count": 1, "role": "the defect's own", "place_Å": "0.87 -0.58 0.13", "from_the_nearest_atom_with_the_most_spin_Å": 2.11, "neighbours": "6 O at 2.04 to 2.24 Å and 1 N at 2.11 Å", "spin_on_each_atom": {"HSE06": -0.002, "DD-PBE0": -0.002, "r²SCAN": -0.005, "PBEsol": -0.002}, "spin_in_its_sphere_in_HSE06": {"s": -0.001, "d": -0.005}, "isotropic_a_MHz": {"HSE06": -23.8, "DD-PBE0": -23.2, "r²SCAN": -26.8, "PBEsol": -20.5}, "axial_b_MHz": {"HSE06": -0.86, "DD-PBE0": -0.83, "r²SCAN": -0.91, "PBEsol": -0.64}, "principal_values_in_HSE06_MHz": [-25.5, -23.7, -22.2]}, {"nucleus": "¹⁷O", "count": 1, "place_Å": "-0.47 1.40 -2.77", "from_the_nearest_atom_with_the_most_spin_Å": 2.79, "neighbours": "3 Zr at 2.04 to 2.17 Å", "spin_on_each_atom": {"HSE06": 0.033, "DD-PBE0": 0.034, "r²SCAN": 0.038, "PBEsol": 0.047}, "spin_in_its_sphere_in_HSE06": {"s": 0.002, "p": 0.028}, "isotropic_a_MHz": {"HSE06": -11.4, "DD-PBE0": -11.1, "r²SCAN": -13.4, "PBEsol": -9.77}, "core's_part_of_a_in_HSE06_MHz": 4.56, "axial_b_MHz": {"HSE06": -5.62, "DD-PBE0": -5.82, "r²SCAN": -6.41, "PBEsol": -7.37}, "principal_values_in_HSE06_MHz": [-22.7, -5.95, -5.66], "axis_of_b_in_HSE06": "-0.13 0.07 0.99", "quadrupole_coupling_eQVzz/h_MHz": {"HSE06": -0.8, "DD-PBE0": -0.8, "r²SCAN": -0.8, "PBEsol": -0.93}, "η_in_HSE06": 0.92}, {"nucleus": "¹⁷O", "count": 1, "place_Å": "-0.39 -2.01 0.87", "from_the_nearest_atom_with_the_most_spin_Å": 2.82, "neighbours": "1 Hf at 2.04 Å and 2 Zr at 2.08 to 2.16 Å", "spin_on_each_atom": {"HSE06": 0.029, "DD-PBE0": 0.031, "r²SCAN": 0.034, "PBEsol": 0.043}, "spin_in_its_sphere_in_HSE06": {"s": 0.001, "p": 0.024}, "isotropic_a_MHz": {"HSE06": -8.62, "DD-PBE0": -8.35, "r²SCAN": -10.6, "PBEsol": -7.04}, "core's_part_of_a_in_HSE06_MHz": 4.0, "axial_b_MHz": {"HSE06": -4.97, "DD-PBE0": -5.17, "r²SCAN": -5.77, "PBEsol": -6.73}, "principal_values_in_HSE06_MHz": [-18.6, -3.78, -3.52], "axis_of_b_in_HSE06": "-0.48 0.88 -0.07", "quadrupole_coupling_eQVzz/h_MHz": {"HSE06": -0.77, "DD-PBE0": -0.76, "r²SCAN": -0.73, "PBEsol": -0.81}, "η_in_HSE06": 0.33}, {"nucleus": "⁹¹Zr", "count": 1, "place_Å": "-2.15 2.11 0.58", "from_the_nearest_atom_with_the_most_spin_Å": 2.12, "neighbours": "6 O at 2.07 to 2.28 Å and 1 N at 2.12 Å", "spin_on_each_atom": {"HSE06": 0.005, "DD-PBE0": 0.006, "r²SCAN": 0.002, "PBEsol": 0.006}, "spin_in_its_sphere_in_HSE06": {"s": -0.002, "d": -0.002, "f": 0.001}, "isotropic_a_MHz": {"HSE06": 13.8, "DD-PBE0": 13.4, "r²SCAN": 14.4, "PBEsol": 11.5}, "axial_b_MHz": {"HSE06": -1.87, "DD-PBE0": -1.86, "r²SCAN": -1.75, "PBEsol": -1.73}, "principal_values_in_HSE06_MHz": [16.1, 15.3, 10.1], "axis_of_b_in_HSE06": "-0.46 -0.60 0.65", "quadrupole_coupling_eQVzz/h_MHz": {"HSE06": -22.4, "DD-PBE0": -22.3, "r²SCAN": -22.0, "PBEsol": -21.9}, "η_in_HSE06": 0.58}, {"nucleus": "¹⁷O", "count": 1, "place_Å": "-0.40 3.18 0.87", "from_the_nearest_atom_with_the_most_spin_Å": 2.83, "neighbours": "3 Zr at 2.05 to 2.15 Å", "spin_on_each_atom": {"HSE06": 0.024, "DD-PBE0": 0.025, "r²SCAN": 0.029, "PBEsol": 0.037}, "spin_in_its_sphere_in_HSE06": {"s": 0.001, "p": 0.019}, "isotropic_a_MHz": {"HSE06": -5.44, "DD-PBE0": -5.24, "r²SCAN": -7.12, "PBEsol": -4.3}, "core's_part_of_a_in_HSE06_MHz": 3.23, "axial_b_MHz": {"HSE06": -4.04, "DD-PBE0": -4.23, "r²SCAN": -4.83, "PBEsol": -5.8}, "principal_values_in_HSE06_MHz": [-13.5, -1.51, -1.29], "axis_of_b_in_HSE06": "-0.27 0.81 0.52", "quadrupole_coupling_eQVzz/h_MHz": {"HSE06": -0.5, "DD-PBE0": -0.46, "r²SCAN": -0.37, "PBEsol": -0.18}, "η_in_HSE06": 0.95}, {"nucleus": "⁹¹Zr", "count": 1, "place_Å": "-1.66 -0.11 -2.07", "from_the_nearest_atom_with_the_most_spin_Å": 2.2, "neighbours": "6 O at 2.04 to 2.27 Å and 1 N at 2.20 Å", "spin_on_each_atom": {"HSE06": -0.007, "DD-PBE0": -0.007, "r²SCAN": -0.009, "PBEsol": -0.007}, "spin_in_its_sphere_in_HSE06": {"s": -0.003, "d": -0.008, "f": 0.001}, "isotropic_a_MHz": {"HSE06": 9.98, "DD-PBE0": 9.37, "r²SCAN": 10.9, "PBEsol": 8.78}, "axial_b_MHz": {"HSE06": 0.56, "DD-PBE0": 0.54, "r²SCAN": 0.58, "PBEsol": 0.41}, "principal_values_in_HSE06_MHz": [11.1, 9.96, 8.87], "quadrupole_coupling_eQVzz/h_MHz": {"HSE06": -28.5, "DD-PBE0": -28.5, "r²SCAN": -28.4, "PBEsol": -28.2}, "η_in_HSE06": 0.67}, {"nucleus": "¹⁷O", "count": 1, "place_Å": "1.91 1.00 -1.08", "from_the_nearest_atom_with_the_most_spin_Å": 2.96, "neighbours": "3 Zr at 2.17 to 2.27 Å and 1 Hf at 2.24 Å", "spin_on_each_atom": {"HSE06": 0.014, "DD-PBE0": 0.014, "r²SCAN": 0.015, "PBEsol": 0.018}, "spin_in_its_sphere_in_HSE06": {"s": 0.001, "p": 0.01}, "isotropic_a_MHz": {"HSE06": -5.05, "DD-PBE0": -4.89, "r²SCAN": -5.86, "PBEsol": -3.83}, "core's_part_of_a_in_HSE06_MHz": 1.7, "axial_b_MHz": {"HSE06": -2.37, "DD-PBE0": -2.42, "r²SCAN": -2.7, "PBEsol": -2.78}, "principal_values_in_HSE06_MHz": [-9.79, -2.7, -2.67], "axis_of_b_in_HSE06": "0.97 -0.06 -0.25", "quadrupole_coupling_eQVzz/h_MHz": {"HSE06": -0.84, "DD-PBE0": -0.84, "r²SCAN": -0.88, "PBEsol": -0.88}, "η_in_HSE06": 0.81}], "agreement_between_methods": {"about": "Each is against HSE06. The overlap is 1 − Σ|s − s′|/Σ(|s| + |s′|) over all atoms, and is 1 where their spins are the same. The counts and the mean are over the shells above that have a principal value of 5 MHz or more in HSE06, and the mean is of the changes' sizes, in the principal value whose axis lies nearest to that of HSE06's largest. DD-PBE0 has nearly HSE06's share of exact exchange in this host, so their agreement is little test.", "DD-PBE0": {"overlap_of_the_atoms'_spins": 0.99, "shells_with_the_same_sign_of_a": "8 of 8", "same_strongest_shell": true, "mean_change_in_the_largest_principal_value_percent": 2}, "r²SCAN": {"overlap_of_the_atoms'_spins": 0.97, "shells_with_the_same_sign_of_a": "8 of 8", "same_strongest_shell": true, "mean_change_in_the_largest_principal_value_percent": 16}, "PBEsol": {"overlap_of_the_atoms'_spins": 0.91, "shells_with_the_same_sign_of_a": "8 of 8", "same_strongest_shell": true, "mean_change_in_the_largest_principal_value_percent": 12}}, "host_crystal": {"space_group": "P2_1/c", "primitive_cell_Å": ["5.1534 0.0000 -0.0098", "0.0000 5.2249 0.0000", "-0.8617 0.0000 5.2606"], "supercell_matrix": [[-1, -2, -1], [1, -2, 1], [-2, 1, 1]], "nearest_image_Å": 12.5}, "run_times": ["a rough start in PBEsol or PBEsol+U, an HSE06 relaxation, and the couplings in HSE06 and then in the three other methods, in VASP (144 atoms): 11,055 s on 16 vCPUs (Intel Xeon)."]}